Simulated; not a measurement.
{"formula": "DySI", "space_group": "Pmmn", "property": "surface energy and band edges", "of": {"face": "(0 0 1)", "termination": "I, with Dy at 2.20 Å beneath it as cut"}, "method": {"name": "r²SCAN+rVV10 on a slab, with HSE06 for the band edges that are marked so", "program": "our DFT code", "known_error": "In our tests on ten faces, ionisation energies were on average 0.4 eV off in HSE06 and 0.8 in r²SCAN, and up to 1.1 and 1.7 too low (MgO), and seven faces' affinities 0.3 and 0.4 eV off on average, and up to 0.9 and 1.2; the surface energy is untested."}, "notes": ["Layers, chains or molecules can stay where the learned potential left them, with forces under the limit, so the outer atoms' moves are unsure.", "The cut breaks no bond between nearest neighbours.", "The band edges leave out the 4f levels of Dy, which may really lie in the gap and set the ionisation energy or the affinity.", "The slab is bare and stoichiometric. A learned potential (PET-OMat) chose its cut and starting positions, from which r²SCAN+rVV10 relaxed it, with its middle held. A reconstruction may have been missed.", "The remaining notes are on the crystal's structure and ground state.", "Dy is calculated as trivalent, with its 4f electrons held in the core, so their moment and levels are left out. Its PAW file is pslibrary's, regenerated with an added f projector that was set by agreement with VASP.", "The gap in r²SCAN+rVV10 is usually too narrow, but the 4f levels that are left out, above all Pr's and Tb's, can really lie inside a wide gap, and make the real one narrower still.", "With spin–orbit coupling a gap in r²SCAN+rVV10 is usually too narrow, so it needn't be nearer the real one than the gap without.", "The ground state's values with spin–orbit coupling are our DFT code's without it, plus the changes that VASP finds in r²SCAN, since our DFT code can't add it with our PAW files that hold 4f electrons in the core."], "caution": "The crystal's structure or ground state is in some doubt; see the notes after the results.", "structure": {"origin_choice": 2, "cell": {"a": 4.158, "b": 5.33, "c": 9.15}, "sites": [["Dy", "2a", 0.25, 0.25, 0.1219], ["S", "2b", 0.25, 0.75, 0.0717], ["I", "2b", 0.25, 0.75, 0.6379]], "relaxed_in": "r²SCAN+rVV10", "starting_structure": "a calculated one from the Materials Project", "slab": {"atoms": 18, "thickness_A": 27.4, "surface_cell": {"a": 4.16, "b": 5.33, "gamma": 90.0}}}, "values": {"surface_energy_J_per_m2": 0.099, "cleavage_energy_meV_per_A2": 12.4, "ionisation_energy_eV": 6.8, "electron_affinity_eV": 3.87, "ionisation_energy_hse06_eV": 7.14, "electron_affinity_hse06_eV": 3.66, "gap_at_face_eV": 2.93, "tensile_surface_stress_averaged_over_directions_N_per_m": 0.1, "outer_atoms_move_out_from_slab_middle_A": {"I": 0.02}}, "ground_state": {"method": "r²SCAN+rVV10", "program": "our DFT code", "energy_above_hull_meV_per_atom": 0, "magnetic_order_without_4f_moments": "none"}, "notes_on_the_results": {"notes": ["The values leave out spin–orbit coupling, which takes the crystal's gap from 2.93 to 2.75 eV, and can move both band edges.", "The remaining notes are on the crystal's structure and ground state.", "The ground state's band edges weren't searched for again with spin–orbit coupling, so its gap with that may be too wide."]}, "run_times": {"this_property": ["The learned potential PET-OMat, first guess at the structure, which DFT may not use (6 atoms): 11 s on 4 vCPUs (AMD EPYC).", "The learned potential PET-OMat, screening and relaxations of candidate slabs, 2 runs (at most 128 atoms): 50 s (1 face) and 85 s (12 faces) on 16 vCPUs (AMD EPYC).", "Our DFT code, r²SCAN+rVV10 relaxation in a fixed cell, 6 runs (cell with vacuum): from 6 s (12 atoms, 16 k-points, 4 steps) to 75 s (42 atoms, 4 k-points, 4 steps) on 16 vCPUs (Intel Xeon), summing to 4.2 min.", "Our DFT code, r²SCAN+rVV10 single point, 7 runs: from 10 s (6 atoms, 60 k-points) to 47 s (30 atoms, 3 k-points, cell with vacuum) on 4 vCPUs (Intel Xeon), summing to 3.0 min.", "Our DFT code, r²SCAN+rVV10 single point, 4 runs (10 k-points, cell with vacuum): from 18 s (42 atoms) to 39 s (30 atoms) on 16 vCPUs, summing to 2.1 min.", "Our DFT code, r²SCAN+rVV10 single point with band energies, 3 runs (cell with vacuum): from 23 s (18 atoms, 20 k-points, bands at 33 k-points) to 75 s (42 atoms, 10 k-points, bands at 15 k-points) on 16 vCPUs (Intel Xeon), summing to 2.7 min.", "Our DFT code, r²SCAN+rVV10 single point with band energies, 2 runs (6 atoms, bands at 1 k-point): 7 s (40 k-points) and 8 s (64 k-points) on 4 vCPUs (Intel Xeon).", "Our DFT code, HSE06 single point with band energies (6 atoms, 64 k-points, bands at 4 k-points): 85 s on 16 vCPUs (AMD EPYC).", "Our DFT code, HSE06 single point, 3 runs (cell with vacuum): from 2.5 min (12 atoms, 9 k-points) to 23 min (30 atoms, 3 k-points) on 16 vCPUs (Intel Xeon), summing to 38 min.", "Together these used 14 vCPU-hours.", "These runs were for 3 cuts of its faces together."]}}